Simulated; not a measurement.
{"formula": "Ti2O3", "space_group": "Immm", "property": "magnetic ground state among collinear orders", "method": {"name": "r²SCAN+U (U = 1.4 eV on Ti)", "program": "dft", "known_error": "On oxides and halides with a U in our tests, it told rightly whether a magnet has a net moment or is an antiferromagnet in 158 of 184, missed measured ordered moments by 0.3 μB on average, and gave an order to 10 of 11 that really have none. Its competing phases and elements may have used any of our builds. Put on one zero, their energies agreed within 0.13 meV per atom in nine of ten, but about one magnetic run in fifty ended in another state."}, "notes": ["The moments are spins alone, and a site's is that within a sphere whose radius is about 0.4 of its atom's shortest bond.", "A U can give moments to a compound with one d electron that really has none, as it does the metal SrVO₃, and VO₂, whose ions really pair."], "caution": "Some of these results are doubtful; see the notes after them.", "values": {"magnetic_order": "antiferromagnetic", "kind_of_order_is_decided_in_this_method": true, "net_moment_μB_per_formula_unit": 0.0, "site_moments_μB": {"Ti": [0.64, -0.64]}, "list_of_orders": [{"order": "the ground state's order (spins opposed in all of the Ti–Ti pairs at 2.73 Å, 2/3 at 3.15 Å, none at 3.83 Å, none at 4.16 Å and all at 6.63 Å)", "energy_meV_per_magnetic_atom": -13.5}, {"order": "spins opposed in all of the Ti–Ti pairs at 2.73 Å, 2/3 at 3.15 Å, none at 3.83 Å, none at 4.16 Å and none at 6.63 Å", "energy_meV_per_magnetic_atom": -13.5}, {"order": "spins opposed in all of the Ti–Ti pairs at 2.73 Å, 2/3 at 3.15 Å, all at 3.83 Å, none at 4.16 Å and all at 6.63 Å", "energy_meV_per_magnetic_atom": -13.2}, {"order": "spins opposed in all of the Ti–Ti pairs at 2.73 Å, 2/3 at 3.15 Å, all at 3.83 Å, none at 4.16 Å and none at 6.63 Å", "energy_meV_per_magnetic_atom": -13.2}, {"order": "spins opposed in all of the Ti–Ti pairs at 2.73 Å, 1/3 at 3.15 Å, all at 3.83 Å, all at 4.16 Å and none at 6.63 Å", "energy_meV_per_magnetic_atom": -0.2}, {"order": "spins opposed in all of the Ti–Ti pairs at 2.73 Å, 2/3 at 3.15 Å, none at 3.83 Å, all at 4.16 Å and all at 6.63 Å", "energy_meV_per_magnetic_atom": 0}]}, "structure": {"cell": {"a": 3.062, "b": 3.835, "c": 9.599}, "sites": [["Ti", "4i", 0, 0, 0.147], ["O", "2b", 0, 0.5, 0.5], ["O", "4j", 0.5, 0, 0.3042]], "relaxed_in": "r²SCAN+U (U = 1.4 eV on Ti)", "starting_structure": "a calculated one from the Open Quantum Materials Database"}, "ground_state": {"method": "r²SCAN+U", "program": "dft", "energy_above_hull_meV_per_atom": 0}, "notes_on_the_results": {"notes": ["By their coarse meshes of k-points, the list's energies can be several meV off.", "Spins are opposed in all of the Ti–Ti pairs at 2.82 Å and in all at 3.06 Å. The pairs that O bridges at over 140° are Ti–O–Ti at 3.84 Å (153°) and 4.16 Å (180°), all parallel.", "This is the lowest state found from 21 collinear starts. The list's distances and energies, per Ti, are from rougher runs with fewer k-points, on the structure relaxed from parallel spins. With the two compared states relaxed and with the full k-points, this state lies 25 meV per Ti below the state that parallel spins led to. Some spins of a parallel start turned over by themselves, so there is no relaxed parallel state to compare with. The list leaves out further states, from −6.6 up.", "The electrons with a U may settle in several states, and this is the lowest that a search found in this cell. A run that starts from free atoms' orbitals, with high parallel spins, ends instead in a metal. That lies 31 meV per atom above the lowest state that a search of the orbitals finds, with both on a starting guess that a learned potential had relaxed and DFT hadn't."]}}